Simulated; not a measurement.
{"formula": "Sr3Zr2O7", "space_group": "I4/mmm", "property": "quasiparticle band gap", "method": {"name": "G₀W₀ from r²SCAN, without phonons or spin–orbit coupling, but for the values that name the coupling", "program": "dft", "known_error": "In our tests on 47 oxides of early transition metals, G₀W₀ from r²SCAN was nearly always too wide: by 0.3 eV on average against ten band gaps, and by 1.2 against 37 edges of absorption. With Ti, V or Cr that is probably partly because our basis is incomplete."}, "notes": ["For the gap with spin–orbit coupling, each band edge is moved as the coupling moves it in r²SCAN.", "Excitons absorb light below this gap: by some tens of meV in a covalent semiconductor, by up to several tenths of an eV in an oxide, and by 1 to 4 eV where molecular ions or separate groups, such as NO₂⁻ or VO₄³⁻, hold them.", "The DFT code gives the quasiparticle levels, and our own scripts extrapolate them in plane waves and k-points and interpolate them onto a denser mesh of k-points.", "Coordinates of k are in the reciprocal axes of the conventional cell."], "values": {"band_gap_eV": 5.44, "gap_type": "indirect", "valence_top_at": "zone-boundary point k = (0.5, 0.5, 0)", "conduction_bottom_at": "Γ", "least_direct_gap_eV": 5.74, "least_direct_gap_at": "Γ", "numerical_error_eV": 0.09, "quasiparticle_weight_at_valence_top": 0.76, "quasiparticle_weight_at_conduction_bottom": 0.83, "gap_between_the_same_states_in_r²SCAN_eV": 3.79, "gap_between_the_same_states_with_bare_exchange_eV": 13.9, "band_gap_with_spin_orbit_eV": 5.43, "least_direct_gap_with_spin_orbit_eV": 5.73}, "structure": {"cell": {"a": 4.138, "c": 20.958}, "sites": [["Sr", "2a", 0, 0, 0], ["Sr", "4e", 0, 0, 0.1863], ["Zr", "4e", 0, 0, 0.3999], ["O", "2b", 0, 0, 0.5], ["O", "4e", 0, 0, 0.3007], ["O", "8g", 0, 0.5, 0.0982]], "relaxed_in": "r²SCAN", "starting_structure": "a calculated one from the Materials Project"}, "ground_state": {"method": "r²SCAN", "program": "dft", "energy_above_hull_meV_per_atom": 37, "band_gap_eV": 3.79, "magnetic_order": "none"}, "notes_on_the_results": {"notes": ["On 72 k-points, with the screening and the empty bands cut off at 100 eV, G₀W₀'s gap is an unconverged 5.05 eV. Extrapolating the mesh, from 36 and 72 points, changes that by −0.01 eV. Extrapolating the basis, by runs with harder PAW files and cutoffs of up to 260 eV on a coarser mesh, and by a remainder that is fitted to higher cutoffs in small cells, changes it by +0.40 eV. The numerical error is about ±0.09 eV, mostly from the basis.", "Spin–orbit coupling changes r²SCAN's gap by under 0.02 eV.", "The remaining notes are on the crystal's structure and ground state.", "Another structure of this formula, one built by analogy in space group Ccce, lies 21 meV per atom below the crystal."]}, "run_times": {"this_property": ["G₀W₀@r²SCAN quasiparticle energies with their ground state, 4 runs (12 atoms): from 28 s (16 k-points, 456 bands, 100 eV screening cutoff) to 1.8 min (16 k-points, 912 bands, 165 eV screening cutoff) on 4 vCPUs, summing to 3.6 min.", "G₀W₀@r²SCAN quasiparticle energies with their ground state, 2 runs (12 atoms): 24 s (72 k-points, 456 bands, 100 eV screening cutoff) and 68 s (16 k-points, 1,756 bands, 260 eV screening cutoff) on 16 vCPUs (AMD EPYC).", "r²SCAN single point with band energies (12 atoms, 64 k-points, bands at 11 k-points): 6 s on 4 vCPUs (Intel Xeon 6975P-C).", "r²SCAN+SOC single point with band energies (12 atoms, 64 k-points, with a search for the band edges over many further k-points): 11 s on 16 vCPUs (AMD EPYC).", "Together these used 42 vCPU-minutes."]}}